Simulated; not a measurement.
{"film": "amorphous In–Zn oxide (In:Zn = 1:3)", "defect": "one added H", "method": "Plane-wave PAW DFT in VASP 6.6.1, with the potentials In_d, Ga_d_GW, Zn, O and H, at 450 eV, in a periodic amorphous cell of about 72 metal atoms, made self-consistent at the one k-point (¼, ¼, ¼). Each run begins with a rough one in PBEsol, which in a charged cell gives a BRMIX warning, as it starts from neutral atoms. Every run is a single point at a structure that r²SCAN relaxed in our DFT code, in a cell that a learned potential had quenched. A defect's structure is a minimum from a search about one site. It needn't be the lowest there, nor its charge the stable one. The cell has one defect for about 100 O, and a uniform background cancels any charge. Its O are matched to the perfect film's by the least movement, which also names any vacant site, and a distance from the defect is from the nearest of that site and its H. r²SCAN and LAK are meta-GGAs, and HSE06 is a screened hybrid. A quadrupole coupling, as NMR sees it, is C_Q = eQV_zz/h, where V_zz is the largest principal value in size of the electric field gradient at the nucleus, with the atoms at rest and no spin. η is that tensor's asymmetry, from 0 to 1, and near 1 the sign of C_Q means little. Q is 2.85783 for ²H, −25.58 for ¹⁷O, 772 for ¹¹⁵In, 107 for ⁷¹Ga and 122 for ⁶⁷Zn, in mb (Pyykkö, Mol. Phys. 116, 1328, 2018), the last good to 8%. The cores are frozen, so their polarisation is left out. The atoms described are any H, any hydroxyl's O, the nearest metal to any H on metal and, where electrons are trapped, the nearby metal or pair of metals whose spheres gain most s electrons in r²SCAN. Beside an H, those must also match the metals that hold the electrons in our DFT code. If that leaves no O or no metal, the most changed one is added, which is that within 4 Å whose 1s level the defect moves most, up or down. In, Ga and Zn count as bonded to O within 2.65, 2.35 and 2.5 Å, and to H within 2.45, 2.2 and 2.25, and H to O within 1.3.", "film's_making": "The film is modelled by 7 cubic, periodic and stoichiometric cells of 153 atoms, with no surface and no hydrogen of their own. A learned potential cooled each from a melt, at 30 K/ps from 1,900 to 700 K, at no pressure. Most compositions were cooled more slowly, but those like this one then tend to crystallise. 3 more of this film's cells were dropped for beginning to crystallise. r²SCAN relaxed the cells to zero pressure, though a cube keeps a shear stress of about 1 GPa, and aged them: it put a vacancy (neutral, and +2) or a proton at each O, or a hydride beside each metal atom, relaxed, undid that and relaxed again, and kept any form that was over 0.04 eV lower with no O–O or metal–metal bond. A wider search can still find lower ones. A sputtered or ALD film isn't made so, and its structure may differ.", "known_errors": "Against PySCF's r²SCAN with all electrons in 11 small molecules, the gradients at In, Ga and Zn were on average 10 to 12% too small with the usual potentials, and 2 to 4% with semicore ones, which free the next s and p shells. With either they were about 4% too small at O, and 3% too large at H. In four cells of amorphous InGaZnO₄, semicore potentials raised In's by 10%, Ga's by 9% and Zn's by 4%. No value here is corrected for that. In five defects' cells with the usual potentials, a cutoff of 600 eV or four k-points moved an element's in r²SCAN by under 1% on average. No larger cell was tried, and no second code has repeated a film.", "lab_check": "Against seven measured couplings of Zn, Ga and O in crystalline oxides and hydroxides, r²SCAN's median miss was 20%, which misses our bar of 15%, LAK's 20% and HSE06's 18%. r²SCAN's were 20 to 26% too small at three Ga, 43% at the one Zn, and up to 17% too large at three O. With semicore potentials, which we tried afterwards, its median miss was 18%. We found none at In or H, or in a film.", "series": "Quadrupole couplings: added H atoms in amorphous In–Zn oxide (In:Zn = 1:3)", "cell": {"name": "cell 5, site 93", "atoms_with_no_defect": "In18 Zn54 O81", "side_Å": 12.4, "film's_density_g/cm³": 6.03}, "charge": "−1", "hydrogen_is": "a hydroxyl", "atoms_within_4_Å_of_the_defect_or_described_below,_by_their_numbers_in_this_cell,_xyz_in_Å": "H 153: 0.00 0.00 0.00; O 95: 0.04 -0.54 0.81; O 122: -0.47 1.01 -1.76; In 7: -0.20 2.45 0.06; Zn 40: 1.48 0.72 -1.86; Zn 53: 1.28 -2.11 0.79; Zn 51: -1.75 -1.57 1.18; Zn 56: -0.07 0.30 2.71; Zn 52: -0.77 -0.90 -2.58; O 119: 2.93 0.87 -0.63; O 79: -2.05 2.29 1.22; O 120: 1.12 -0.85 -3.09; O 135: -0.44 -3.14 1.27; O 144: -1.85 -0.50 2.87; O 104: -1.46 -2.54 -1.85; O 77: 1.49 -3.03 -0.92; O 93: -3.45 0.41 -1.18; Zn 41: -3.60 1.47 0.48; Zn 69: -0.77 2.58 -2.91", "about_this_form": ["A wider search in r²SCAN has since found a lower form at this site and charge.", "In r²SCAN this form's highest filled level lies over the conduction edge or within 0.3 eV of it, so in a larger cell the band may take its electrons.", "Its H is bonded as at charge +1, and metals nearby trap the two further electrons. Except in Ga-rich films with no In, such forms nearly always lie over their site's form at +1 in HSE06, even with the Fermi level at the conduction edge.", "The film doesn't go back once this defect is undone, so its changes include a lasting rearrangement."], "nuclei": [{"nucleus": "²H of atom 153", "is": "a hydroxyl's H", "neighbours_(and_how_many_O_each_metal_has)": "nearest O at 0.972 and 2.09 Å; its O has Zn at 2.00 Å (4 O), Zn at 2.08 Å (4 O), Zn at 2.10 Å (4 O)", "C_Q_MHz": {"r²SCAN": 0.273, "LAK": 0.273, "HSE06": 0.273}, "η": {"r²SCAN": 0.05, "LAK": 0.05, "HSE06": 0.05}}, {"nucleus": "¹⁷O of atom 95", "is": "a hydroxyl's O", "neighbours_(and_how_many_O_each_metal_has)": "Zn at 2.00 Å (4 O), Zn at 2.08 Å (4 O), Zn at 2.10 Å (4 O); H at 0.972 Å", "from_the_defect_Å": 0.97, "in_the_perfect_film": "Zn at 2.01 Å (4 O), Zn at 2.05 Å (4 O), Zn at 2.06 Å (4 O), In at 2.18 Å (5 O)", "moved_from_there_Å": 0.33, "in_the_perfect_film_in_r²SCAN": {"C_Q_MHz": -2.93, "η": 0.5}, "C_Q_MHz": {"r²SCAN": -5.88, "LAK": -6.07, "HSE06": -5.92}, "η": {"r²SCAN": 0.31, "LAK": 0.28, "HSE06": 0.33}}, {"nucleus": "¹¹⁵In of atom 7", "is": "a metal with a share of the trapped electrons", "neighbours": "O at 2.19, 2.24, 2.24 and 2.34 Å; nearest metal Zn at 2.78 Å", "from_the_defect_Å": 2.46, "in_the_perfect_film": "O at 2.06, 2.08, 2.10, 2.18 and 2.30 Å; nearest metal Zn at 3.04 Å", "moved_from_there_Å": 1.85, "s_electrons_gained_in_r²SCAN": 0.2, "in_the_perfect_film_in_r²SCAN": {"C_Q_MHz": -257, "η": 0.72}, "C_Q_MHz": {"r²SCAN": -172, "LAK": -184, "HSE06": -194}, "η": {"r²SCAN": 0.77, "LAK": 0.73, "HSE06": 0.74}}], "other_atoms_within_4_Å": {"columns": "the atom (and its neighbours), its distance from the defect in Å, C_Q in MHz in the perfect film in r²SCAN, the same here in r²SCAN, LAK and HSE06, and η here in r²SCAN", "rows": ["O 122 (InZn3) 2.09 0.65 2.44 2.30 2.39 0.36", "Zn 40 (4 O) 2.49 -22.8 -21.2 -21.4 -22.4 0.76", "Zn 53 (4 O) 2.59 -11.4 18.7 19.0 18.9 0.29", "Zn 51 (4 O) 2.63 17.1 22.8 23.4 23.2 0.33", "Zn 56 (4 O) 2.72 13.5 20.0 20.4 20.3 0.63", "Zn 52 (4 O) 2.84 23.9 18.0 18.2 18.1 0.83", "O 119 (Zn3) 3.12 3.50 3.58 3.33 3.60 0.49", "O 79 (In2Zn2) 3.31 2.69 2.74 2.59 2.85 0.08", "O 120 (Zn4) 3.40 1.12 1.56 1.41 1.60 0.11", "O 135 (InZn3) 3.42 -2.30 -2.65 -2.58 2.72 0.98", "O 144 (Zn4) 3.46 -1.81 -1.73 -1.66 -1.82 0.73", "O 104 (In2Zn) 3.46 4.67 4.64 4.30 4.89 0.11", "O 77 (In2Zn2) 3.50 -1.56 -0.87 -0.83 -0.97 0.25", "O 93 (InZn2, was In2Zn) 3.67 5.43 -4.94 -4.64 -5.20 0.81", "Zn 41 (4 O) 3.91 -28.8 -22.3 -22.6 -23.3 0.93", "Zn 69 (4 O) 3.96 -22.3 30.9 31.6 31.5 0.62"]}, "run_times": ["r²SCAN ground state, with core levels and field gradients, in VASP, 2 runs (153 to 154 atoms): 571 to 582 s each on 16 vCPUs (AMD EPYC).", "LAK ground state, with core levels and field gradients, in VASP (154 atoms): 498 s on 16 vCPUs (AMD EPYC).", "HSE06 ground state, with core levels and field gradients, in VASP (154 atoms): 2,726 s on 16 vCPUs (AMD EPYC)."]}